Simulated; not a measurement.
{"formula": "Nb5Pd", "space_group": "Cmmm", "property": "optical response and colour of a metal", "method": {"name": "r²SCAN", "program": "dft", "known_error": "In our tests on 21 metals, its reflectance near 633 nm missed the measured one by 4 percentage points in the median, but by 19 to 28 in copper, TiN and AuAl₂, and in an earlier test by 38 in VN."}, "notes": ["The spectrum is that of independent particles, without local fields or spin–orbit coupling. The free electrons' damping isn't calculated, but taken as 0.1 eV. The transitions between bands are smeared by 0.1 eV, and their lifetimes, which would smooth peaks and dips, are left out.", "A reflectance is a flat surface's at normal incidence, and the colour is that of its mirror reflection in daylight. They and ε are means over polarisations. The film is free-standing and has that mean ε, and the sunlight is AM1.5G. The sphere is far smaller than the wavelength, and a value for a range is a mean over photon energy.", "The lowest plasmon is taken as the first energy at which ε₁ rises through zero with an ε₂ under 2, or under 5 if that zero is sharp. The strongest peak of energy loss can lie far higher. Over 8 eV ε₁ often grazes zero, so the plasmon can be many eV wide, and another zero could have counted. Its energy hasn't been tested against measurement."], "structure": {"cell": {"a": 4.658, "b": 13.516, "c": 3.319}, "sites": [["Nb", "2a", 0, 0, 0], ["Nb", "4i", 0, 0.3313, 0], ["Nb", "4j", 0, 0.1631, 0.5], ["Pd", "2c", 0.5, 0, 0.5]], "relaxed_in": "r²SCAN", "starting_structure": "a calculated one from the Alexandria database"}, "values": {"unscreened_plasma_energy_of_free_electrons_eV": 5.19, "least_unscreened_plasma_energy_over_polarisations_eV": 5.04, "polarisation_of_plasmon_and_onset": "none, as they are those of the mean ε", "lowest_plasmon_eV": 12.86, "interband_onset_eV": null, "reflectance_percent": {"450 nm": 59, "550 nm": 65, "633 nm": 70, "650 nm": 70}, "permittivity_at_633_nm": {"ε1": -15, "ε2": 29}, "interband_ε2": {"0.5 eV": 98, "0.75 eV": 89, "1 eV": 75, "1.25 eV": 56, "1.5 eV": 46, "2 eV": 27, "3 eV": 17, "5 eV": 14}, "plasmonic_quality_−ε1/ε2_at_633_nm": 0.52, "colour_CIELAB": {"L*": 85, "a*": 2, "b*": 5, "C*": 6}, "sunlight_absorbed_by_an_opaque_piece_percent": 30, "daylight_through_a_10_nm_film_percent": 17, "width_of_hyperbolic_range_eV": 0.0, "absorption_of_a_small_sphere_in_water_um2_per_um3": {"400 to 700 nm": 12, "700 to 1350 nm": 2.6}, "mean_interband_ε2_from_800_to_2500_nm": 72}, "ground_state": {"method": "r²SCAN", "program": "dft", "energy_above_hull_meV_per_atom": 35, "magnetic_order": "none"}, "notes_on_the_results": {"notes": ["The free electrons' plasma energy is 5.19 eV (5.0 along a, 5.1 along b and 5.4 along c). With the transitions between bands, the lowest plasmon lies at 12.86 eV, where the mean ε₁ rises through zero and ε₂, with the free electrons' part, is 1.9.", "The mean ε₂ of the transitions between bands is already over 1 at 0.3 eV, the lowest energy that is looked at, so no onset is given. A clear window, in which it stays under 1 just above the plasmon, is looked for only where the plasmon lies under 5 eV.", "At 633 nm, depending on the polarisation, it reflects 66% along a, 69% along b and 73% along c, a contrast of 7 points.", "The absorption of a small sphere of it in water has no strong, clear peak between 0.5 and 5 eV, but rises to 38 μm² per μm³ by 5 eV. The sphere's plasmon needs ε₁ near −3.5 and a small ε₂.", "From 3.69 eV to 4.08 eV, ε₁ is negative for one polarisation and positive for another, and that is the widest of several such stretches. But to count as hyperbolic it has to be larger in size than ε₂ in both, and no such range is 0.05 eV wide. Within that stretch it comes nearest at 3.88 eV, where ε is 1.6 + 17i along a, −3.4 + 14i along b and −2.4 + 13i along c."]}, "run_times": {"this_property": ["r²SCAN single point with independent-particle optics (6 atoms, 560 k-points, 62 empty bands): 24 min on 4 vCPUs (AMD EPYC)."]}}